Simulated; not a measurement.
{"series": "Films of TaB (space group Cmcm) with diffuse faces", "what_changes": "the face and the current's direction", "about": "These values are gathered from the members' own records, and the series may have further members that aren't given here. A pair of members is compared in the methods that have both. The methods disagree on it if two put it in opposite orders, each by more than any stated margin, and it's otherwise too close to tell if one is within that margin. Signs are counted likewise. A percentage is null where the mean size is within the margin. Agreement between methods doesn't show that they're right.", "quantities": [{"quantity": "the resistivity at 10 nm and 295 K, in µΩ cm", "methods_and_checks": ["Plane-wave PAW DFT, on perfect crystals, each at its functional's own 0 K lattice. Each film or square line is a flawless single crystal at 295 K, with the bulk's bands, and with walls that are assumed to scatter every electron diffusely. Grain boundaries, liners, surface states and confinement are left out, so the narrowest widths only show that model's limit. It's solved in the relaxation-time approximation, in which each state takes the transport time of the nearest patch of the Fermi surface in the bulk's full Boltzmann solution for scattering by phonons. A mean is over 192 evenly spread orientations, as for long grains in series. This model passed its lab check on elemental metals' films. With diffuse faces the main method differed from 16 measured rises in resistivity of thin single-crystal films, of 6 elemental metals and nearly all from one laboratory, by 39% on average (12 too low), where our limit for passing is 50%, and gave about half of the one magnet's. It differed from 12 less certain values by a factor of 1.5 on average. An earlier study of this model missed a stricter limit on more films. Lines are unchecked. No compound has a firm check. The indices count a conventional cell whose a, b and c are 3.28, 8.68 and 3.15 Å."], "members": [{"member": "(001), with the current along [100]", "r²SCAN": 24.0, "PBEsol": 22.9, "RPBE": 25.1, "r²SCAN with spin–orbit coupling": 28.4}, {"member": "(001), with the current at right angles to [100]", "r²SCAN": 14.6, "PBEsol": 14.0, "RPBE": 15.3, "r²SCAN with spin–orbit coupling": 17.1}, {"member": "(100), with the current along [001]", "r²SCAN": 14.7, "PBEsol": 14.1, "RPBE": 15.2, "r²SCAN with spin–orbit coupling": 17.5}, {"member": "(100), with the current at right angles to [001]", "r²SCAN": 13.4, "PBEsol": 12.9, "RPBE": 14.1, "r²SCAN with spin–orbit coupling": 15.8}, {"member": "(010), with the current along [001]", "r²SCAN": 14.3, "PBEsol": 13.7, "RPBE": 15.0, "r²SCAN with spin–orbit coupling": 17.6}, {"member": "(010), with the current at right angles to [001]", "r²SCAN": 22.5, "PBEsol": 21.4, "RPBE": 23.5, "r²SCAN with spin–orbit coupling": 27.4}, {"member": "(110), with the current along [001]", "r²SCAN": 14.4, "PBEsol": 13.8, "RPBE": 15.0, "r²SCAN with spin–orbit coupling": 17.3}, {"member": "(110), with the current at right angles to [001]", "r²SCAN": 14.6, "PBEsol": 14.0, "RPBE": 15.3, "r²SCAN with spin–orbit coupling": 17.5}, {"member": "(101), with the current along [10-1]", "r²SCAN": 16.1, "PBEsol": 15.3, "RPBE": 16.9, "r²SCAN with spin–orbit coupling": 20.0}, {"member": "(101), with the current at right angles to [10-1]", "r²SCAN": 13.5, "PBEsol": 12.9, "RPBE": 14.1, "r²SCAN with spin–orbit coupling": 15.9}, {"member": "(011), with the current along [100]", "r²SCAN": 23.7, "PBEsol": 22.6, "RPBE": 24.8, "r²SCAN with spin–orbit coupling": 27.9}, {"member": "(011), with the current at right angles to [100]", "r²SCAN": 14.6, "PBEsol": 14.0, "RPBE": 15.3, "r²SCAN with spin–orbit coupling": 17.3}, {"member": "(111), with the current along [10-1]", "r²SCAN": 16.3, "PBEsol": 15.5, "RPBE": 17.1, "r²SCAN with spin–orbit coupling": 20.1}, {"member": "(111), with the current at right angles to [10-1]", "r²SCAN": 14.2, "PBEsol": 13.6, "RPBE": 14.9, "r²SCAN with spin–orbit coupling": 16.9}], "agreement": {"margin": 0.2, "all methods": {"on_each_member's_sign": {"agree": 14, "disagree": 0}, "on_each_pair's_order": {"agree": 71, "disagree": 2, "too_close_to_tell": 18}}, "PBEsol against r²SCAN": {"on_each_member's_sign": {"agree": 14, "disagree": 0}, "on_each_pair's_order": {"agree": 77, "disagree": 0, "too_close_to_tell": 14}, "mean_difference": -0.729, "mean_absolute_difference_as_percent_of_the_mean_size": 4.4, "mean_absolute_difference_in_changes_between_members_as_percent_of_their_mean_size": 5.8}, "RPBE against r²SCAN": {"on_each_member's_sign": {"agree": 14, "disagree": 0}, "on_each_pair's_order": {"agree": 75, "disagree": 0, "too_close_to_tell": 16}, "mean_difference": 0.764, "mean_absolute_difference_as_percent_of_the_mean_size": 4.6, "mean_absolute_difference_in_changes_between_members_as_percent_of_their_mean_size": 5.2}, "r²SCAN with spin–orbit coupling against r²SCAN": {"on_each_member's_sign": {"agree": 14, "disagree": 0}, "on_each_pair's_order": {"agree": 71, "disagree": 2, "too_close_to_tell": 18}, "mean_difference": 3.27, "mean_absolute_difference_as_percent_of_the_mean_size": 19.8, "mean_absolute_difference_in_changes_between_members_as_percent_of_their_mean_size": 24.5}}}]}